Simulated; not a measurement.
{"reaction": "[Te(HO₂)(OH)₃(H₂O)] ⇌ [TeO(HO₂)(OH)₂]⁻ + H₂O + H⁺", "what": "Loss of a proton from Te(IV) with 1 × peroxide, at a net charge of 0", "ligand": {"name": "peroxide", "as_a_neutral_molecule": "H₂O₂", "SMILES_without_its_movable_protons,_and_with_its_donors_numbered": "[O-:1][O-:2]"}, "about": "An equilibrium in water at 25 °C and infinite dilution, of the sort that decides what wet etches, cleans and polishes dissolve and keep in solution. A complex here has one central atom, and is given in its lowest form found, with whatever number of bound waters that has. Ions and ligands are crossed to fill series, so many of these species would really precipitate, polymerise or react further, or form too slowly to be seen, and none of that is considered.", "series": ["Loss of a proton from M(IV) with 1 × peroxide, at a net charge of 0", "Loss of a proton from Te(IV) with 1 × L, at a net charge of 0", "Loss of a proton from Te(IV) with n × peroxide, at a net charge of 0", "Loss of a proton from Te(IV) with 1 × peroxide, at a net charge of q"], "method": {"solvent": "There are two models of the water, both inside a continuum. The fuller one gives each solute 12 explicit outer waters, beyond any that are bound to its centre. The other has no outer waters. The continuum has no hydrogen bonds, and hydrates small or highly charged ions too weakly, so without outer waters a reaction that neutralises charge is often too favourable by many powers of ten.", "structures": "The learned potential OrbMol-v2, with a cheap continuum and corrections from DFT, searched the number of bound waters, the donors, the protons' places, the shape and the conformation. The lowest forms were then relaxed in B3LYP-D4 by PySCF, in C-PCM water with SMD's radii, with def2-SVP on H to F, def2-TZVP on heavier atoms (less the main groups' f functions), and diffuse functions on N, chalcogens and halogens. They were ranked by their free energy in ωB97M-V, the main method, less 8 kJ/mol for each bound water, which is our estimate of its gain from outer waters. The lowest was given outer waters, as were any close second and any likely form with one or two more bound waters, which may last only among outer ones. The lowest of those was then taken, by that method and the potential's vibrations, or by DFT's own where those were in doubt. It's used in every method. The model with no outer waters uses the form from which that cluster was begun, which needn't be its own lowest. Except under its clusters, a species is described below as it is with no outer waters.", "outer_waters": "The learned potential searched about 250 arrangements of the outer waters on that form, and B3LYP-D4 relaxed the whole of the likeliest cluster in which the solute keeps its protons and ligands. Its vibrations are from one-sided differences of DFT's forces, less the potential's estimate of their anharmonic error. A solute X has the chemical potential of X(H₂O)₁₂, less that of (H₂O)₁₂ at a twelfth of the liquid's concentration. One minimum so stands for the liquid's many arrangements. Bound waters may come off as it relaxes, which leaves more than 12 outer ones, and those further ones are subtracted at water's own chemical potential. The solute's conformation isn't searched again among the waters, so it may keep an inner hydrogen bond that they would really open. A free ligand, or an ion with only water's ligands, usually has the mean of two or three independent searches. Any CCSD(T) value with outer waters is ωB97M-V's, plus what CCSD(T) changes in the reaction without them, in which each proton is for this counted as H₃O⁺ less H₂O. There is none if a species has another form among the waters.", "free_energies": "All methods share the terms for nuclear motion: a rigid rotor with B3LYP-D4's unscaled harmonic vibrations, from differences of its forces, with Grimme's free-rotor entropy for modes under about 100 cm⁻¹. Small imaginary wavenumbers, which waters' nearly free turns often give, count as real. The terms include the spin's multiplicity and the symmetry number, which for a complex and its clusters is that of its donors on the nearest ideal polyhedron, halved if it's chiral and its ligand isn't. A linear complex has the whole molecule's, if that is larger. Other forms, conformers and orbital degeneracy aren't counted. Solutes are at 1 mol/L, and water is the pure liquid.", "energies": "Final energies are single points by PySCF, in the def2-TZVPD basis with density fitting, in SMD's continuum of water at 25 °C, with SMD18's radii for Br and I and at least 2 Å for each metal. Elements past Kr have def2's scalar-relativistic core potentials, and there is no other relativity, no spin–orbit coupling and no counterpoise correction. The second continuum is C-PCM, with 1.2 times the van der Waals radii (1.32 Å for H, and at least 2.4 Å for metals) and no surface tensions. The values in a vacuum are on the same structures. There most ions with two or more negative charges don't bind their last electrons, which only the basis holds in. CCSD(T) is a composite estimate of its basis limit in a vacuum, with ωB97M-V's solvation energy added: Hartree–Fock in quadruple zeta, MP2's correlation extrapolated from triple and quadruple zeta (both by PySCF), and Psi4's DLPNO-CCSD(T) less its local MP2 in triple zeta, with its normal cut-offs, but for a tight one on pairs and looser ones on triples. The bases are jun-cc-pV(n+d)Z for H, B to F and Al to Cl, cc-pwCVnZ for the d block, and aug-cc-pwCVnZ less its highest diffuse shell for the heavier p block, with core potentials from Cu on. The d block's outer cores and the heavier p block's d shells are correlated, and other cores are frozen. On 14 small reactions of ours, the local approximation was 0.014 eV (0.6% of their mean size) from canonical CCSD(T) on average, and at most 0.04 eV (3%), and bound every complex a little too weakly.", "water": "With outer waters, a water molecule's chemical potential is the step from (H₂O)₁₂ to (H₂O)₁₃, by the means of about 16 searches of each. Without them, it's that of one molecule in the continuum, at 55.34 mol/L.", "protons": "With outer waters, the proton's chemical potential is calculated, as the step from (H₂O)₁₂ to H⁺(H₂O)₁₂. Without them it isn't calculated: its hydration free energy is −1112.5 kJ/mol, which Tissandier and colleagues derived from measurements (as given by Kelly, Cramer and Truhlar, J. Phys. Chem. B 111, 408).", "properties": "Charges, spins and Wiberg's bond orders are of ωB97M-V's orbitals in SMD, in intrinsic atomic orbitals that are built on the free atoms' Hartree–Fock orbitals. The frontier levels are that calculation's too, where the lowest empty one is often a diffuse state, and the dipole is about the centre of mass.", "tests": "Of 464 species that were searched again with twice the starts, 13 came out over 14 kJ/mol lower with outer waters, which is 2.5 powers of ten in a constant, and 13 as much higher. The largest fall was 25 kJ/mol. Of 925 searches of outer waters on ions that had several, 1 ended over 25 kJ/mol above their middle one, or the lower of two. Such a stray is left out, but wouldn't be noticed in a complex with a ligand, which nearly always has only one. In 189 reactions with no outer waters, ωB97M-V/def2-QZVPPD was 2.9 kJ/mol from the main method on average (4.2% of their free energies' mean size). In 189 reactions with no outer waters, ωB97M-V by Psi4 was 0.9 kJ/mol from the main method on average (1.3% of their free energies' mean size).", "runs": "The runs below include those on rival forms, whose warnings needn't apply to the forms that are used."}, "results": [{"model": "with 12 outer waters", "equation": "[Te(HO₂)(OH)₃(H₂O)] ⇌ [TeO(HO₂)(OH)₂]⁻ + H₂O + H⁺", "known_error": "Against 183 pKa values of complexes and oxoacids that were measured, or follow from measured constants, ωB97M-V's values with 12 outer waters were 1.6 powers of ten off on average (26% of their mean size), with a mean error of −0.3. The other methods' average misses were: PBE0-D3(BJ) 2.2, r²SCAN-D4 2.6, CCSD(T) 2.1 (on 81). Between like-charged cases that differ only in the ion or the ligand, the 1548 changes were off by 55% of their measured mean size, and 90% of the 1221 of a power of ten or more had the right sign. Within one oxidation state, the 563 changes were off by 80% of their measured mean size, and 85% of the 362 of a power of ten or more had the right sign. The check of ωB97M-V, whose marks were 2 powers of ten, 50% and 85%, was missed. For the 50 with this case's charges, the mean error was −1.0, with a standard deviation of 2.2. For the 3 with this ion, the mean error was −0.2. Too few have this ligand to give an error for those.", "scatter": "Independent searches of one solute's outer waters scatter by about 6 kJ/mol, which here is a standard deviation of about 1.4 in the value.", "pKa": {"ωB97M-V": 6.4, "PBE0-D3(BJ)": 3.7, "r²SCAN-D4": 4.1}, "agreement": "The 3 methods agree in sign, and span 2.7, or 42% of ωB97M-V's value. They share the structures and the model of the water, whose errors aren't in that spread."}, {"model": "with no outer waters", "equation": "[Te(HO₂)(OH)₃] ⇌ [TeO(HO₂)(OH)₂]⁻ + H⁺", "known_error": "Against 184 pKa values of complexes and oxoacids that were measured, or follow from measured constants, ωB97M-V's values with no outer waters were 3.7 powers of ten off on average (61% of their mean size), with a mean error of −1.6. The other methods' average misses were: PBE0-D3(BJ) 3.7, r²SCAN-D4 3.6, LC-ωPBE-D3(BJ) 3.8, CCSD(T) 4.3 (on 98). Between like-charged cases that differ only in the ion or the ligand, the 1583 changes were off by 91% of their measured mean size, and 87% of the 1256 of a power of ten or more had the right sign. Within one oxidation state, the 564 changes were off by 118% of their measured mean size, and 85% of the 363 of a power of ten or more had the right sign. The check of ωB97M-V, whose marks were 2 powers of ten, 50% and 85%, was missed. For the 51 with this case's charges, the mean error was −1.4, with a standard deviation of 3.9. For the 3 with this ion, the mean error was +1.6. Too few have this ligand to give an error for those.", "pKa": {"ωB97M-V": 6.5, "PBE0-D3(BJ)": 8.4, "r²SCAN-D4": 7.1, "LC-ωPBE-D3(BJ)": 9.1, "CCSD(T)": 7.4}, "agreement": "The 5 methods agree in sign, and span 2.6, or 40% of ωB97M-V's value. They share the structures and the model of the water, whose errors aren't in that spread.", "in_another_continuum": {"ωB97M-V in C-PCM": 6.3}}], "free_energy's_parts_kJ_per_mol": {"ωB97M-V energy in a vacuum": 1386.8, "ωB97M-V SMD solvation": -186.1, "the protons' cited hydration": -1112.5, "B3LYP-D4 nuclear motion, with spin and symmetry": -50.8, "total with no outer waters": 37.3, "ωB97M-V change to the model with outer waters": -0.6, "total with 12 outer waters": 36.8}, "species": [{"species": "[Te(HO₂)(OH)₃]", "spin": "singlet", "coordination_number": 4, "shape": "seesaw", "opposite_each_other": ["O of HO₂ and OH"], "bonds_to_the_centre": [{"donor": "O of HO₂", "B3LYP-D4_lengths_Å": [2.123], "ωB97M-V_bond_orders": [0.49]}, {"donor": "OH", "B3LYP-D4_lengths_Å": [1.97, 1.974, 2.044], "ωB97M-V_bond_orders": [0.73, 0.73, 0.62]}], "ωB97M-V_charges_e": {"Te": 2.1, "HO₂": -0.63, "OH, on average": -0.49}, "the_ligands'_movable_protons_are_on": {"O": 1}, "most_positive_proton": {"on": "O", "ωB97M-V_charge_e": 0.419, "B3LYP-D4_bond_length_Å": 0.975}, "ωB97M-V_levels_eV": {"highest filled": -9.835, "lowest empty": 0.338}, "ωB97M-V_dipole_D": 5.9, "ωB97M-V_SMD_solvation_energy_kJ_per_mol": -116.3, "CCSD_T1_diagnostic": 0.0169, "B3LYP-D4_zero_point_energy_kJ_per_mol": 148.6, "symmetry_number": 1, "searched": {"relaxations by the learned potential": 132, "constitutions ranked by DFT": 23, "forms that DFT began to relax": 6}, "other_forms": [{"form": "[Te(HO₂)(OH)₃(H₂O)]", "spin": "singlet", "shape": "square pyramidal", "donors": {"O of HO₂": 1, "OH": 3, "H₂O": 1}, "the_ligands'_movable_protons_are_on": {"O": 1}, "free_energy_above_it_with_no_outer_waters_kJ_per_mol": {"ωB97M-V": 10.2, "PBE0-D3(BJ)": 8.4, "r²SCAN-D4": 6.3, "LC-ωPBE-D3(BJ)": 13.0}}, {"form": "[TeO(HO₂)(OH)]", "spin": "singlet", "shape": "trigonal pyramidal", "donors": {"O of HO₂": 1, "OH": 1, "O": 1}, "the_ligands'_movable_protons_are_on": {"O": 1}, "free_energy_above_it_with_no_outer_waters_kJ_per_mol": {"ωB97M-V": 4.8, "PBE0-D3(BJ)": 2.8, "r²SCAN-D4": 4.7, "LC-ωPBE-D3(BJ)": 4.8}}], "B3LYP-D4_harmonic_wavenumbers_cm⁻¹": "88 124 149 204 239 260 268 276 315 326 362 450 489 563 590 901 935 1024 1042 1335 3714 3724 3733 3736", "B3LYP-D4_atoms_Å": "Te 0.000 0.000 0.000; O 0.532 0.135 -2.051; O 0.862 1.530 -2.249; O 1.961 -0.068 0.216; O -0.207 -0.692 1.912; O -0.316 -1.829 -0.661; H 1.832 1.539 -2.148; H 2.190 -0.121 1.162; H 0.332 -1.481 2.102; H -0.624 -2.398 0.068", "its_clusters_with_outer_waters": [{"its_form_in_this_cluster": {"form": "[Te(HO₂)(OH)₃(H₂O)]", "spin": "singlet", "shape": "square pyramidal", "donors": {"O of HO₂": 1, "OH": 3, "H₂O": 1}, "the_ligands'_movable_protons_are_on": {"O": 1}}, "hydrogen_bonds_given_to_the_outer_waters": 6, "hydrogen_bonds_taken_from_them": 4, "ωB97M-V_charge_on_them_e": 0.1, "B3LYP-D4_bonds_to_the_centre_Å": {"O of HO₂": [2.213], "OH": [1.955, 1.987, 2.048], "H₂O": [2.704]}, "ωB97M-V_chemical_potential_less_that_with_no_outer_waters_kJ_per_mol": 5.4}], "the_first_cluster's_B3LYP-D4_atoms_Å": "Te 0.000 0.000 0.000; O 0.084 0.210 -2.201; O 0.460 1.591 -2.416; O 1.971 -0.177 -0.181; O 0.080 -0.660 1.937; O -0.308 -1.811 -0.670; H 1.421 1.514 -2.657; H 2.443 0.101 0.649; H 0.904 -1.140 2.194; H -0.479 -2.484 0.040; O 1.936 -1.367 -3.485; H 1.197 -0.877 -3.048; H 2.307 -1.915 -2.762; O -3.780 -1.334 -1.673; H -3.619 -2.290 -1.680; H -3.214 -0.973 -2.403; O -0.785 -3.848 1.086; H -1.354 -4.524 0.688; H -1.341 -3.377 1.753; O 2.021 -4.006 1.151; H 1.041 -4.015 1.109; H 2.313 -3.570 0.317; O -2.194 -0.182 -3.554; H -1.335 -0.037 -3.070; H -1.967 -0.749 -4.306; O 2.895 -2.558 -1.068; H 3.864 -2.532 -1.053; H 2.603 -1.681 -0.708; O 3.045 1.150 -3.209; H 2.838 0.196 -3.361; H 3.646 1.156 -2.448; O 3.198 0.489 2.150; H 3.038 -0.407 2.535; H 4.158 0.609 2.121; O -2.067 -2.032 2.638; H -1.237 -1.490 2.522; H -2.274 -2.026 3.584; O 2.347 -1.981 2.887; H 2.215 -2.307 3.790; H 2.295 -2.778 2.290; O -2.641 -0.198 0.544; H -2.690 -0.847 1.275; H -3.069 -0.641 -0.232; O 1.152 2.394 1.615; H 1.527 2.969 0.932; H 1.899 1.824 1.893"}, {"species": "[TeO(HO₂)(OH)₂]⁻", "spin": "singlet", "coordination_number": 4, "shape": "seesaw", "opposite_each_other": ["O of HO₂ and OH"], "bonds_to_the_centre": [{"donor": "O of HO₂", "B3LYP-D4_lengths_Å": [2.187], "ωB97M-V_bond_orders": [0.43]}, {"donor": "O", "B3LYP-D4_lengths_Å": [1.867], "ωB97M-V_bond_orders": [1.03]}, {"donor": "OH", "B3LYP-D4_lengths_Å": [2.015, 2.088], "ωB97M-V_bond_orders": [0.65, 0.54]}], "ωB97M-V_charges_e": {"Te": 2.0, "HO₂": -0.76, "O": -1.11, "OH, on average": -0.56}, "the_ligands'_movable_protons_are_on": {"O": 1}, "most_positive_proton": {"on": "O", "ωB97M-V_charge_e": 0.399, "B3LYP-D4_bond_length_Å": 0.974}, "ωB97M-V_levels_eV": {"highest filled": -9.141, "lowest empty": 0.681}, "ωB97M-V_dipole_D": 7.35, "ωB97M-V_SMD_solvation_energy_kJ_per_mol": -302.4, "CCSD_T1_diagnostic": 0.0191, "B3LYP-D4_zero_point_energy_kJ_per_mol": 116.8, "symmetry_number": 0.5, "searched": {"relaxations by the learned potential": 132, "constitutions ranked by DFT": 26, "forms that DFT began to relax": 6}, "other_forms": [{"form": "[TeO₂(HO₂)]⁻", "spin": "singlet", "shape": "trigonal pyramidal", "donors": {"O of HO₂": 1, "O": 2}, "the_ligands'_movable_protons_are_on": {"O": 1}, "free_energy_above_it_with_no_outer_waters_kJ_per_mol": {"ωB97M-V": 8.6, "PBE0-D3(BJ)": 8.9, "r²SCAN-D4": 11.2, "LC-ωPBE-D3(BJ)": 7.9}}], "B3LYP-D4_harmonic_wavenumbers_cm⁻¹": "88 126 166 206 234 244 277 290 312 417 424 516 641 724 827 918 962 1464 3213 3737 3750", "B3LYP-D4_atoms_Å": "Te 0.000 0.000 0.000; O -1.355 0.935 2.537; O -1.753 0.513 1.202; O 0.955 0.987 1.264; O -0.153 -1.755 0.979; O 1.739 -0.754 -0.875; H -0.390 1.138 2.378; H 0.561 -2.338 0.664; H 2.472 -0.752 -0.235", "its_clusters_with_outer_waters": [{"hydrogen_bonds_given_to_the_outer_waters": 2, "hydrogen_bonds_taken_from_them": 8, "ωB97M-V_charge_on_them_e": -0.44, "B3LYP-D4_bonds_to_the_centre_Å": {"O of HO₂": [2.246], "O": [1.881], "OH": [1.982, 2.084]}, "ωB97M-V_chemical_potential_less_that_with_no_outer_waters_kJ_per_mol": -2.3}], "the_first_cluster's_B3LYP-D4_atoms_Å": "Te 0.000 0.000 0.000; O -1.754 0.403 2.487; O -1.961 0.062 1.092; O 0.605 0.870 1.555; O 0.067 -1.861 0.678; O 1.941 -0.201 -0.731; H -0.785 0.679 2.454; H 0.549 -2.498 0.069; H 2.584 -0.510 -0.043; O -0.055 2.927 -1.238; H 0.900 2.773 -1.409; H -0.098 3.232 -0.304; O 0.746 -2.657 3.181; H 0.495 -2.363 2.271; H -0.064 -2.456 3.702; O 2.992 -3.815 1.578; H 3.365 -2.914 1.430; H 2.304 -3.671 2.252; O 1.366 -3.746 -0.693; H 2.026 -3.868 0.029; H 1.835 -3.264 -1.414; O -0.106 3.506 1.515; H -1.036 3.462 1.827; H 0.206 2.570 1.592; O -2.750 2.988 2.395; H -2.496 2.044 2.523; H -2.957 3.313 3.283; O 2.373 -2.061 -2.646; H 3.324 -2.066 -2.829; H 2.235 -1.317 -2.001; O 2.629 2.227 -1.721; H 3.227 2.659 -1.094; H 2.462 1.326 -1.339; O 2.292 -0.337 3.245; H 1.814 -1.187 3.391; H 1.675 0.155 2.638; O 3.741 -1.175 1.155; H 4.655 -0.857 1.150; H 3.325 -0.819 1.990; O -3.198 -2.353 1.034; H -2.483 -2.999 0.937; H -2.729 -1.480 1.069; O -1.693 -1.777 4.231; H -1.761 -1.013 3.610; H -1.670 -1.377 5.113"}], "run_times": ["a search by a learned potential (OrbMol-v2, with a cheap continuum), with single points and forces by B3LYP-D4 in C-PCM water in PySCF, 2 runs (15 to 16 atoms): 315 to 339 s each on 8 vCPUs (AMD EPYC).", "relaxation of the likeliest forms by B3LYP-D4 in C-PCM water, in PySCF, 2 runs (13 to 15 atoms): 173 to 209 s each on 8 vCPUs (Intel Xeon).", "a search by a learned potential (OrbMol-v2, with a cheap continuum), with single points by B3LYP-D4 in C-PCM water in PySCF (3 atoms): 18 s on 8 vCPUs (AMD EPYC).", "relaxation of the likeliest forms by B3LYP-D4 in C-PCM water, in PySCF (3 atoms): 17 s on 4 vCPUs (AMD EPYC).", "vibrations by B3LYP-D4 in C-PCM water, in PySCF, 5 runs (3 to 10 atoms): 5 to 289 s each on 4 vCPUs (AMD EPYC).", "def2-TZVPD single points in PySCF, in four functionals in SMD water, and in ωB97M-V also in C-PCM and a vacuum, 8 runs (3 to 13 atoms): 11 to 294 s each on 4 vCPUs (AMD EPYC, Intel Xeon).", "vibrations by B3LYP-D4 in C-PCM water, in PySCF (13 atoms): 136 s on 16 vCPUs (AMD EPYC).", "a search for forms with more bound waters by a learned potential (OrbMol-v2, with a cheap continuum), with single points by B3LYP-D4 in C-PCM water in PySCF, 2 runs (15 to 16 atoms): 40 to 58 s each on 8 vCPUs (AMD EPYC).", "a search of outer waters by a learned potential (OrbMol-v2, with a cheap continuum), 4 runs (45 to 52 atoms): 438 to 1,092 s each on 32 vCPUs (AMD EPYC, Intel Xeon).", "relaxation with outer waters by B3LYP-D4 in C-PCM water, in PySCF, 4 runs (45 to 52 atoms): 461 to 1,415 s each on 16 vCPUs (AMD EPYC).", "def2-TZVPD single points in PySCF, in three functionals in SMD water, 4 runs (45 to 52 atoms): 777 to 1,032 s each on 16 vCPUs (AMD EPYC, Intel Xeon).", "vibrations with outer waters by B3LYP-D4 in C-PCM water, in PySCF, 3 runs (45 to 46 atoms): 1,016 to 2,016 s each on 32 vCPUs (AMD EPYC)."]}